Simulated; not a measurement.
{"formula": "ZrNb3O6", "space_group": "R-3", "property": "vacancy", "of": {"defect": "O vacancy", "site": ["O", "18f", 0.0219, 0.2042, 0.6722], "charge": 0}, "method": {"name": "r²SCAN supercell, relaxed in a fixed cell", "program": "dft", "known_error": "In 25 pure metals the vacancy's energy was 0.3 eV from the measured one on average and up to 1.1 eV off, and O's in twelve oxides 0.8 eV and up to 1.9; no alloy or metallic compound was checked, and of magnetic compounds only two oxides, whose O vacancies were 0.3 and 0.9 eV too high."}, "notes": ["It is in a supercell of 80 atoms that repeats every 10.6 Å.", "In the compound the chemical potential of O is at most its element's, and wherever it is lower, the vacancy costs less by as much.", "Only the neutral defect was calculated, though in a crystal with a gap a charged one may cost less.", "An element's sites are numbered in the order in which the structure lists them.", "The remaining notes are on the crystal's structure and ground state.", "The gap in r²SCAN is typically 20 to 30% too narrow, by our tests."], "structure": {"cell": {"a": 8.179, "c": 14.559}, "sites": [["Zr", "6c", 0, 0, 0.2232], ["Nb", "18f", 0.0217, 0.2094, 0.4224], ["O", "18f", 0.0219, 0.2042, 0.6722], ["O", "18f", 0.0799, 0.503, 0.8302]], "relaxed_in": "r²SCAN", "starting_structure": "a guess, made by putting other elements into another crystal's structure, and relaxing or resizing it with learned potentials"}, "values": {"formation_energy_with_its_atom_put_in_its_element_eV": 6.21, "the_same_with_no_atom_moved_eV": 6.27, "element_as": "O₂ molecules", "change_of_net_moment_muB": 0.0}, "ground_state": {"method": "r²SCAN", "program": "dft", "energy_above_hull_meV_per_atom": 0, "magnetic_order": "none"}, "notes_on_the_results": {"notes": ["Of the sites that DFT relaxed, the cheapest is O1.", "Relaxing moves the nearest atoms: 3 Nb by 0.01 Å inwards on average; 1 Zr by 0.01 Å outwards.", "The crystal's gap in r²SCAN is 1.22 eV, and the vacancy leaves no level deep in it, and no free electrons or holes. Its filled levels lie in the valence band or near it, so any electrons that it frees lie that low, which doesn't rule out a deep donor.", "A learned potential (PET-OMat) gave DFT its first guesses, and found no other low minimum by pushing the atoms around this vacancy. Also relaxed: O2, 0.46 eV higher (its largest move is O's 0.09 Å)."]}, "run_times": {"this_property": ["The learned potential PET-OMat, relaxations of a supercell with a vacancy (79 atoms, 2 defect positions): 41 s on 16 vCPUs (AMD EPYC).", "r²SCAN relaxation in a fixed cell, 3 runs (2×2×2 k-mesh): from 29 s (80 atoms, 4 steps) to 49 s (79 atoms, 5 steps) on 16 vCPUs (AMD EPYC), summing to 2.0 min.", "r²SCAN single point, 7 runs (79 atoms): from 21 s (2×2×2 k-mesh) to 72 s (2×2×2 k-mesh, spin-polarised) on 16 vCPUs (AMD EPYC), summing to 5.6 min.", "r²SCAN single point, 2 runs (20 atoms): 9 s (32 k-points) and 16 s (108 k-points) on 4 vCPUs (AMD EPYC).", "Together these used 2.2 vCPU-hours.", "Its runs, timed or not, include those on the perfect crystal, but not any shared ones behind its element's energy."]}}